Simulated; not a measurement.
{"step": "CH2CHCHCH2* → CH2CHCCH2* + H*", "face": "Mo(110)", "about": "Part of a network of reactions for the thermal atomic layer deposition of Mo on itself. The slab was cut from the crystal at rev-vdW-DF2's lattice (a = 3.149 Å), and is 6.7 Å thick, with its lowest 50% of atoms held. In rev-vdW-DF2's tests of this slab with Cl, CO and an adatom, a finer k-mesh than the energies' moved an energy of adsorption by up to 0.03 eV (1.5%), a wider cell (where the site was the same) by 0.02 eV (0.8%), and more held layers by 0.02 eV (0.9%), where the percentages are of those energies' mean size. ", "method": "Plane-wave PAW DFT in our DFT code. rev-vdW-DF2 made the structures and vibrations, from starts that learned potentials proposed, and r²SCAN+rVV10, optB88-vdW and RPBE are single points on those structures. optB88-vdW is close kin to rev-vdW-DF2, so their agreement shows little, and RPBE has no dispersion, so it binds large fragments too weakly. A star marks what is adsorbed. Each fragment is alone in its cell on a clean face, where a film that grows is crowded and rough. Energies are electronic, with no zero-point energy unless they say so. The slab is Mo64, with its lowest 32 atoms held, in a cell of 1.12 nm² by 22.5 Å, with a dipole correction. Its k-mesh is 2×2 shifted for structures and 3×3 for energies, which are extrapolated from a Gaussian smearing of 0.2 eV. Each energy had a search for lower electronic states. rev-vdW-DF2's also tested for a magnet, and the other methods have spin only where it found one. Wavenumbers are with the slab held still, so by the reduced mass the stretch of a bond to one of its atoms is too low, by up to about half where that atom is much the lighter. Reactants and products are each at their lowest found, and apart, from runs that aren't among those timed here. Free molecules and solids were relaxed in rev-vdW-DF2 too, in cells and meshes of their own, and each method has one cutoff for them and the slab. Atoms count as bonded within 1.22 times the sum of their covalent radii plus 0.1 Å, and hollows of different stacking aren't told apart.", "search": "The learned potential PET-MAD began 18 scans and 40 guesses with the bonds half made, and refined the lowest, which it also tried at 24 other places. Another learned potential climbed from 32 copies of the lowest tops. DFT tried 2 of the lowest paths, and a lower one may exist. Moves between sites and conformers are taken to be faster than the step. One calculator jumped between all these structures, which is the likely cause of any warning on its trajectory's energy.", "known_errors": ["Against 15 barriers of small molecules on Ru, Rh, Ir and NiAl, derived from measurements (three are those of functionals that match molecular beams, one of them RPBE), the mean absolute error was 0.41 eV (46% of the mean size) in rev-vdW-DF2, 0.50 (55%) in r²SCAN+rVV10, 0.35 (39%) in optB88-vdW and 0.16 (18%) in RPBE. On average rev-vdW-DF2 put the 7 from the gas 0.56 eV (77%) too low, the 5 splittings on the surface 0.29 eV (31%) too low and the 3 recombinations 0.28 eV (22%) too high. In rev-vdW-DF2, 29 differences between them of over 0.2 eV (0.87 on average) were 58% off, and 86% had the right sign. So rev-vdW-DF2 missed our pass mark (0.2 eV and 25%, with differences under 50% off and 85% right in sign). RPBE met it. Trends between faces are barely tested. No measured case had a halogen, a precursor or a large ligand, or was on Mo or a silicide.", "A random 162 steps were searched again on PET-MAD alone, about three times as hard and from another seed. In rev-vdW-DF2 its top was over 0.1 eV lower (about 14% of a typical barrier) in 24, and that much higher in 11. Only 10 of the lower ones were converged saddles that lead to the products, and those were at most 0.5 eV lower.", "As a test of the program alone, VASP made r²SCAN+rVV10 single points on the same structures for 1099 steps of smaller fragments without spin. Its barriers differed from our DFT code's by a mean 0.004 eV (0.6% of their mean size), and by at most 0.03."], "outcome": "The top is a saddle that was converged on DFT's forces, with a negative curvature along its mode. DFT relaxations from its two sides gave the structures before and after it. Those could stop at 0.05 eV/Å, so either may be a shelf and no true minimum.", "top_above_the_reactants_eV": {"rev-vdW-DF2": 0.35, "r²SCAN+rVV10": 0.37, "optB88-vdW": 0.38, "RPBE": 0.38, "range": "0.03 eV, 8% of their mean size (0.03 eV without RPBE)"}, "top_above_the_free_molecule_eV": {"rev-vdW-DF2": -2.55, "r²SCAN+rVV10": -2.9, "optB88-vdW": -2.3, "RPBE": -1.11, "range": "1.79 eV, 81% of their mean size (0.60 eV without RPBE)", "signs": "agree"}, "reaction_energy_eV": {"rev-vdW-DF2": -0.56, "r²SCAN+rVV10": -0.62, "optB88-vdW": -0.55, "RPBE": -0.54, "range": "0.08 eV, 14% of their mean size (0.07 eV without RPBE)", "signs": "agree"}, "rates": {"about": "By transition-state theory, at kT/h over the highest in free energy of the top and the two sides, with no tunnelling, diffusion or count of equivalent paths. Where two fragments meet, a constant is per site, and is to be multiplied by both coverages. The adsorbate's atoms vibrate harmonically on a rigid slab, with imaginary modes and those under 50 cm⁻¹ raised to that, which understates the entropy of what is loosely bound.", "°C": [200, 300, 400], "forward": {"rev-vdW-DF2_zero_point_change_to_the_top_eV": -0.13, "rev-vdW-DF2_prefactor_over_the_top_at_300_°C_per_s": "9.3e+12", "log10_rate_constant_per_s": {"rev-vdW-DF2": [10.6, 11.1, 11.4], "r²SCAN+rVV10": [10.4, 10.9, 11.3], "optB88-vdW": [10.3, 10.8, 11.2], "RPBE": [10.3, 10.8, 11.2], "range": [0.3, 0.3, 0.2], "range_without_RPBE": [0.3, 0.3, 0.2]}}, "backward": {"rev-vdW-DF2_zero_point_change_to_the_top_eV": -0.02, "rev-vdW-DF2_prefactor_over_the_top_at_300_°C_per_s": "1.2e+13", "log10_rate_constant_per_s": {"rev-vdW-DF2": [3.6, 5.3, 6.5], "r²SCAN+rVV10": [2.8, 4.6, 5.9], "optB88-vdW": [3.4, 5.2, 6.4], "RPBE": [3.5, 5.2, 6.4], "range": [0.8, 0.7, 0.6], "range_without_RPBE": [0.8, 0.7, 0.6]}}, "from_the_gas": {"about": "Of an ideal gas that is trapped at every collision, and then either leaves or takes this step, on 15 sites a nm².", "collisions_per_site_and_s_at_10_Pa": [11000.0, 10000.0, 9200.0], "log10_chance_per_collision": {"rev-vdW-DF2": [0.0, 0.0, 0.0], "r²SCAN+rVV10": [0.0, 0.0, 0.0], "optB88-vdW": [0.0, 0.0, 0.0], "RPBE": [0.0, 0.0, 0.0], "range": [0.0, 0.0, 0.0], "range_without_RPBE": [0.0, 0.0, 0.0]}}}, "in_rev-vdW-DF2": {"apart": {"CH2CHCHCH2*": "C to 3 Mo; H to 1 Mo (×2); C to 1 Mo; C to 2 Mo (×2)", "CH2CHCCH2*": "C to 2 Mo; C to 3 Mo (×2); C to 1 Mo; H to 1 Mo", "H*": "H to 3 Mo"}, "along_the_path": {"before": {"eV_against_the_top_on_the_structures_mesh": -0.36, "parting_C4–H5_Å": 1.16, "bonded": "C to 2 Mo (×2); H to 1 Mo (×2); C to 1 Mo; C to 3 Mo"}, "top": {"eV_against_the_top_on_the_structures_mesh": 0.0, "parting_C4–H5_Å": 1.64, "bonded": "C to 2 Mo; C to 3 Mo (×2); H to 1 Mo (×2); C to 1 Mo"}, "after": {"eV_against_the_top_on_the_structures_mesh": -0.92, "parting_C4–H5_Å": 3.08, "bonded": "C to 2 Mo; C to 3 Mo (×2); H to 3 Mo; C to 1 Mo; H to 1 Mo"}}, "at_the_top": {"bonds_to_the_slab_Å": {"C1–Mo(s)": [2.24, 2.53], "C4–Mo(s)": [2.16, 2.37, 2.64], "H5–Mo(s)": [1.79], "C6–Mo(s)": [2.22], "C8–Mo(s)": [2.37, 2.45, 2.48], "H9–Mo(s)": [2.06]}, "own_bonds_Å": {"C1–C4": 1.48, "C4–C6": 1.43, "C6–C8": 1.48, "C8–H9": 1.15}, "bader_charge_e": -1.38, "bader_charges_e": {"C1": -0.35, "C4": -0.38, "C6": -0.15, "C8": -0.41}, "work_function_eV": {"clean": 4.84, "with_it": 4.33}, "d_band_centre_of_the_bonded_atoms_when_clean_eV": -0.21, "largest_move_of_a_slab_atom_Å": 0.12, "wavenumbers_cm-1": "910i 182 207 229 318 345 402 456 484 488 527 571 654 754 886 971 992 1015 1077 1112 1189 1319 1333 1363 1644 2389 2611 2881 2939 3038", "structure_Å": "C1 0.00 0.00 1.94; H2 0.52 0.54 2.75; H3 -1.10 0.11 2.16; C4 0.36 -1.41 1.69; H5 -1.07 -2.22 1.74; C6 1.42 -2.18 2.25; H7 2.07 -1.79 3.03; C8 1.54 -3.60 1.83; H9 0.54 -4.15 2.01; H10 2.31 -4.15 2.40; Mo(s) -1.63 0.62 0.10; Mo(s) 1.07 0.52 0.04; Mo(s) -0.82 -2.03 -0.02; Mo(s) 2.00 -2.05 0.10; Mo(s) 0.21 -4.59 0.03; Mo(s) 2.95 -4.59 0.05"}}, "notes": ["No barrier was sought between the gas and its adsorbed state."], "run_times": ["a search for a fragment's poses with the learned potential PET-MAD (74 atoms): 251 s on 16 vCPUs (AMD EPYC).", "a search for a step's saddles with the learned potential PET-MAD (74 atoms): 790 s on 16 vCPUs (AMD EPYC).", "rev-vdW-DF2 search for a saddle and its ends in our DFT code, with the learned potential PET-MAD choosing the steps (74 atoms): 803 s on 16 vCPUs (AMD EPYC).", "rev-vdW-DF2 relaxation of a slab in our DFT code (64 atoms): 29 s on 16 vCPUs (AMD EPYC).", "rev-vdW-DF2 single point on a slab in our DFT code, with a search for lower electronic states, 3 runs (64 to 74 atoms): 19 to 377 s each on 16 vCPUs (AMD EPYC).", "r²SCAN+rVV10 single point on a slab in our DFT code, with a search for lower electronic states, 2 runs (64 to 74 atoms): 123 to 146 s each on 16 vCPUs (AMD EPYC).", "optB88-vdW single point on a slab in our DFT code, with a search for lower electronic states, 2 runs (64 to 74 atoms): 37 to 84 s each on 16 vCPUs (AMD EPYC).", "RPBE single point on a slab in our DFT code, with a search for lower electronic states, 2 runs (64 to 74 atoms): 32 to 50 s each on 16 vCPUs (AMD EPYC).", "searches for saddles and their ends with a learned potential, and not DFT (74 atoms): 19 s on one shared H100.", "rev-vdW-DF2 force constants of an adsorbate by finite differences in our DFT code, 2 runs (74 atoms): 439 to 575 s each on 16 vCPUs (AMD EPYC)."]}